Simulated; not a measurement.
{"formula": "Nb2CAs", "space_group": "P6_3/mmc", "property": "the elastic constants, and the bulk, shear and Young's moduli", "method": {"name": "small strains, starting from the crystal as relaxed in BEEF-vdW", "program": "VASP 6.6.1", "run_in": "BEEF-vdW", "as_run": ["VASP strained the relaxed crystal, in BEEF-vdW."], "in_general": "The cell is strained slightly along each independent direction, its atoms are relaxed, and the elastic constants are read from the stresses, in the ground state's own method and magnetic order. The moduli are Hill's means for a dense polycrystal at 0 K. They say how a perfect crystal gives at first, and nothing of when it yields or breaks. Our DFT code, VASP or ABINIT gives the forces and stresses, and our own scripts fit the constants to them. Outside our DFT code they also relax the atoms, and they correct VASP's stress for its cutoff."}, "notes": ["VASP strained the relaxed crystal, in BEEF-vdW."], "structure": {"cell": {"a": 3.338, "c": 12.014}, "sites": [["Nb", "4f", "1/3", "2/3", 0.5939], ["C", "2a", 0, 0, 0], ["As", "2c", "1/3", "2/3", 0.25]], "relaxed_in": "BEEF-vdW", "starting_structure": "a calculated one from the Materials Project"}, "values": {"bulk_modulus_in_GPa": 201, "shear_modulus_in_GPa": 119, "Young's_modulus_in_GPa": 299}, "notes_on_the_results": {"notes": ["Elastic constants in GPa (atoms relaxed under strains of about 2%, x along a and y in the plane of a and b): C₁₁ = 323, C₁₂ = 107, C₁₃ = 156, C₃₃ = 335, C₄₄ = 163.", "A polycrystal, by Hill's mean: bulk modulus 201 GPa, shear modulus 119 GPa, Young's modulus 299 GPa, Poisson's ratio 0.25."]}, "run_times": {"this_calculation": ["The learned potential PET-OMat, finite-difference Hessian to precondition DFT's relaxation, 4 runs (8 atoms): 11 to 12 s each on 4 vCPUs (AMD EPYC), summing to 45 s.", "VASP, BEEF-vdW relaxation in a fixed cell for the elastic constants, 4 runs (8 atoms, 2,400 k-points): from 4.2 min (3 steps) to 60 min (4 steps) on 16 vCPUs (AMD EPYC), summing to 84 min.", "Together these used 22 vCPU-hours."]}}